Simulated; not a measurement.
{"formula": "Sr2VO4Cl", "space_group": "Pbcm", "property": "lattice thermal conductivity", "of": {"temperature_K": 300}, "method": {"name": "the phonons' Boltzmann equation with three-phonon, four-phonon and isotope scattering, and wave-like tunnelling between branches, on forces from r²SCAN", "program": "The DFT code, phono3py 4.13 and FourPhonon 1.3, with our own scripts for the force constants", "known_error": "In our test of r²SCAN near 300 K on 44 crystals that are bonded in three dimensions, it lay typically 13% above single crystals' measured values and 50% above polycrystals', and one in ten was off by a factor of 2."}, "notes": ["The crystal is taken as perfectly ordered, and any mixing of its elements on one kind of site, as in a solid solution, would usually lower the conductivity, and greatly if their masses differ widely.", "The conductivity is a mean over directions, for the perfect lattice as it is at 0 K, whether or not that survives to this temperature.", "The force constants were fitted to the forces in 46 randomly displaced supercells, with Born charges found by perturbation theory with r²SCAN.", "The strongest bonds set the cubic forces' share, which says little of a loosely held atom.", "The carriers' medians are weighted by the heat that each mode carries, and that of the free path needn't be the product of the other two. These medians follow whichever modes still carry the heat, so more scattering can raise them.", "Branches are counted from the lowest at each wavevector.", "The phonons' mesh has 245 wavevectors, and a listed mode's share of the heat is that of all its equivalent wavevectors together. The modes nearest Γ also stand for the longer waves that the mesh misses, so their shares, and those of the lowest frequencies, depend on the mesh.", "Tunnelling between branches is in the conductivity, and is left out of the shares of the heat and of the medians.", "An element's sites are numbered in the order in which the structure lists them.", "Wavevectors q are in the reciprocal axes of the conventional cell.", "The remaining notes are on the crystal's structure and ground state.", "In our tests on thirteen oxides of pentavalent V, the gap in r²SCAN was from 13% narrower than the measured one to 30% wider, and more often wider."], "structure": {"cell": {"a": 6.554, "b": 7.505, "c": 11.493}, "sites": [["Sr", "4c", 0.1242, 0.25, 0], ["Sr", "4d", 0.364, 0.5335, 0.25], ["V", "4c", 0.6272, 0.25, 0], ["O", "8e", 0.2168, 0.5738, 0.0293], ["O", "8e", 0.4716, 0.2259, 0.619], ["Cl", "4d", 0.0121, 0.8118, 0.25]], "relaxed_in": "r²SCAN", "starting_structure": "a calculated one from the Materials Project"}, "values": {"conductivity_W_per_m_K": 2.1, "conductivity_by_axis_W_per_m_K": {"a": 1.8, "b": 2.5, "c": 2.0}, "isotopically_pure_conductivity_W_per_m_K": 2.1, "conductivity_in_100_nm_grains_W_per_m_K": 1.8, "conductivity_by_axis_within_one_100_nm_grain_W_per_m_K": {"a": 1.5, "b": 2.1, "c": 1.7}, "frequency_below_which_heat_is_carried_in_100_nm_grains_cm-1": {"50%": 64, "90%": 209}, "percent_of_heat_by_the_lowest_three_branches_in_100_nm_grains": 46, "lattice_thermal_diffusivity_mm2_per_s": 1.1, "isochoric_heat_capacity_MJ_per_m3_K": 1.88, "heat_carriers": {"median_free_path_nm": 11, "median_speed_km_per_s": 2.2, "median_lifetime_ps": 4.8, "percent_of_heat_capacity_that_carries_half_the_heat": 1.8}, "frequency_below_which_heat_is_carried_cm-1": {"50%": 57, "90%": 178}, "percent_of_heat_by_frequency_cm-1": {"0 to 50": 43, "50 to 100": 31, "100 to 150": 14, "150 to 200": 3, "200 to 250": 2, "250 to 300": 1, "300 to 350": 1, "350 to 400": 1, "over 400": 4}, "percent_of_heat_by_branch": {"1": 22, "2": 19, "3": 13, "4": 3, "5": 3, "6": 4, "7 to 96": 36}, "modes_that_carry_the_most_heat": [{"branch": 3, "at": "q = (0, 1/7, 0)", "equivalent_wavevectors": 2, "frequency_cm-1": 35, "speed_km_per_s": 5.2, "lifetime_ps": 17, "percent_of_heat": 2.8}, {"branch": 1, "at": "q = (0, 0, 1/5)", "equivalent_wavevectors": 2, "frequency_cm-1": 14, "speed_km_per_s": 2.4, "lifetime_ps": 58, "percent_of_heat": 1.8}, {"branch": 3, "at": "q = (0, 0, 1/5)", "equivalent_wavevectors": 2, "frequency_cm-1": 30, "speed_km_per_s": 4.5, "lifetime_ps": 16, "percent_of_heat": 1.7}, {"branch": 1, "at": "q = (1/7, 0, 0)", "equivalent_wavevectors": 2, "frequency_cm-1": 17, "speed_km_per_s": 2.2, "lifetime_ps": 43, "percent_of_heat": 1.6}, {"branch": 1, "at": "q = (1/7, 1/7, 1/5)", "equivalent_wavevectors": 8, "frequency_cm-1": 32, "speed_km_per_s": 2.7, "lifetime_ps": 11, "percent_of_heat": 1.6}, {"branch": 1, "at": "q = (1/7, 1/7, 0)", "equivalent_wavevectors": 4, "frequency_cm-1": 25, "speed_km_per_s": 2.6, "lifetime_ps": 20, "percent_of_heat": 1.6}, {"branch": 2, "at": "q = (1/7, 0, 1/5)", "equivalent_wavevectors": 4, "frequency_cm-1": 31, "speed_km_per_s": 3.3, "lifetime_ps": 12, "percent_of_heat": 1.6}, {"branch": 1, "at": "q = (0, 1/7, 1/5)", "equivalent_wavevectors": 4, "frequency_cm-1": 22, "speed_km_per_s": 2.7, "lifetime_ps": 21, "percent_of_heat": 1.5}], "heat_capacity_weighted_anharmonic_linewidth_percent_of_frequency": 2.6, "cubic_forces_at_classical_thermal_displacements_percent_of_harmonic": 16, "four_phonon_percent_of_heat_carrying_phonons_scattering": 8, "tunnelling_percent_of_conductivity": 17}, "ground_state": {"method": "r²SCAN", "program": "dft", "energy_above_hull_meV_per_atom": 0, "magnetic_order": "none"}, "notes_on_the_results": {"notes": ["The conductivity would be 9% higher without four-phonon scattering, and unchanged in the relaxation-time approximation.", "Our own correction for the longest sound waves, which phono3py's mesh samples poorly, gives 9% of the conductivity.", "The grains' walls are taken to scatter every phonon. The conductivity in grains includes 0.35 W/(m K) of tunnelling, which was calculated again with the walls' scattering added to the modes' widths. The values by axis within one grain include tunnelling.", "Tunnelling isn't calculated again for the mean values without four-phonon scattering and with one isotope of each element, but is held at 0.35 W/(m K).", "By the fitted force constants, the lowest optical mode at Γ is 46 cm⁻¹, with 83% of its kinetic energy on Cl and 13% on Sr (11% on Sr1); and the lowest mode of the waves that double the cell, at q = (0, 0, 1/2), is 35 cm⁻¹, moving the atoms mostly along a, with 56% of its kinetic energy on Sr (28% on Sr1 and 28% on Sr2), 19% on O and 16% on V. Under 40 cm⁻¹ the fit can be off by tens of cm⁻¹, and can hide a weak instability. A mode can be low because its atoms are heavy, so these shares needn't show which atom is held most loosely.", "A separate calculation of its harmonic spectrum, by frozen waves, found no imaginary mode at its own wavevectors."]}, "run_times": {"this_property": ["Drawing of randomly displaced supercells: 3 s on 4 vCPUs (Intel Xeon).", "r²SCAN single point, 50 runs: from 8 s (96 atoms, 2 k-points) to 59 s (160 atoms, 6 k-points) on 16 vCPUs (AMD EPYC), summing to 19 min.", "r²SCAN DFPT permittivity and Born charges with their ground state (32 atoms, 18 k-points, further k-points of its own for the field's response): 27 s on 16 vCPUs (AMD EPYC).", "phono3py and FourPhonon, phonon Boltzmann transport with three-phonon scattering and randomly sampled four-phonon processes, after a fit of force constants to given forces (32 atoms, 245 three-phonon q-points): 12 min on 16 vCPUs (AMD EPYC).", "Together these used 8.5 vCPU-hours."]}}